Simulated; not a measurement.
{"formula": "HfZrRh", "space_group": "Cmcm", "property": "Bader charges", "method": {"name": "r²SCAN, with Bader's analysis of the density", "program": "our DFT code", "known_error": "In our tests on over 100 crystals, our DFT code's and VASP's mean charges of an element differed by 0.01 e in the median, and by about 0.3 e at most, in perchlorates, where our DFT code's match a calculation with all the electrons."}, "notes": ["A Bader charge is not an oxidation state: in a salt it's usually smaller, and in an alloy it also counts how the atoms share the space.", "Our own script averages the atoms' charges, and gives any maximum of the density on a bond between two like atoms of a non-metal or metalloid to those atoms.", "Electrons between the atoms, as in an electride, count as an atom's unless the density has a maximum there.", "The values leave out spin–orbit coupling."], "caution": "The crystal's structure or ground state is in some doubt; see the notes after the results.", "values": {"mean_charges_e": {"Hf": 0.82, "Zr": 1.01, "Rh": -1.64}, "mean_basin_volumes_Å3": {"Hf": 17.3, "Zr": 16.0, "Rh": 22.5}, "electrons_outside_the_atoms_per_formula_unit": 0.19}, "structure": {"cell": {"a": 4.626, "b": 10.587, "c": 4.633}, "sites": [["Hf", "4c", 0, 0.0963, 0.25], ["Zr", "4c", 0, 0.406, 0.25], ["Rh", "4c", 0, 0.7484, 0.25]], "relaxed_in": "r²SCAN", "starting_structure": "a calculated one from the Alexandria database"}, "ground_state": {"method": "r²SCAN", "program": "our DFT code", "energy_above_hull_meV_per_atom": 15, "magnetic_order": "none"}, "notes_on_the_results": {"notes": ["The density has maxima away from the nuclei, whose 0.19 electrons per formula unit belong to no atom.", "The remaining notes are on the crystal's structure and ground state.", "Another structure of this formula, one built by analogy with a form of HfZrIr, in space group Pnma, lies 10 meV per atom below the crystal."]}, "run_times": {"this_property": ["Our DFT code, r²SCAN single point with Bader charges (6 atoms, 864 k-points): 47 s on 4 vCPUs (AMD EPYC)."]}}